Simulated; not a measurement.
{"formula": "RbH", "space_group": "Fm-3m", "property": "relaxed structure and ground state", "method": {"name": "vdW-DF3-opt2", "program": "VASP 6.6.1", "in_general": "The crystal is relaxed with density functional theory in VASP, a plane-wave PAW code, using vdW-DF3-opt2, a nonlocal van der Waals functional, with spin. DFT starts from a learned potential's guess (PET-MAD or PET-OMat) where that lies near the starting structure, and from the starting structure too where the guess goes far. A few collinear magnetic orders are tried wherever a moment survives, and the relaxation keeps the starting symmetry unless such an order lowers it. All this is at 0 K, for perfectly ordered crystals, without zero-point energy, spin–orbit coupling or a Hubbard U. VASP gives the energies, forces and stresses, and our own optimiser moves the atoms and the cell, with the stress corrected for the finite cutoff."}, "structure": {"cell": {"a": 5.93}, "sites": [["Rb", "4a", 0, 0, 0], ["H", "4b", 0.5, 0.5, 0.5]], "relaxed_in": "vdW-DF3-opt2", "starting_structure": "a measured one, of the deuterated compound, from the Crystallography Open Database", "before_relaxation": {"space_group": "Fm-3m", "cell": {"a": 6.026}, "sites": [["Rb", "4a", 0, 0, 0], ["H", "4b", 0.5, 0.5, 0.5]]}}, "values": {"volume_Å3_per_atom": 26.07, "density_g_per_cm3": 2.75, "formation_energy_eV_per_atom": -0.253, "band_gap_eV": 2.77, "least_direct_gap_eV": 2.77, "magnetic_order": "none"}, "measured": ["Measured at 298 K: a = 6.026 Å (Fahlquist et al., Journal of the American Chemical Society, 2011; COD 4106785). That crystal had deuterium in place of hydrogen. The relaxed volume is 4.7% smaller."], "notes_on_the_results": {"notes": ["Relaxed RbH: space group Fm-3m, 2 atoms in the primitive cell, 26.07 Å³ per atom, 2.75 g/cm³", "Neighbours: Rb has 6 H at 2.97 Å [RbH₆ octahedron]. H has 6 Rb at 2.97 Å.", "Formation energy: −0.253 eV per atom, from bcc Rb (space group Im-3m) and H₂ molecules.", "Magnetism: no moments survive from a start with parallel spins.", "Band gap (vdW-DF3-opt2): 2.77 eV, direct, at L."]}, "run_times": {"this_calculation": ["VASP, vdW-DF3-opt2 single point (2 atoms, 5×5×5 k-mesh, spin-polarised, light settings): 16 s on 16 vCPUs (Intel Xeon).", "The learned potential PET-OMat, finite-difference Hessian to precondition DFT's relaxation, 2 runs (2 atoms): 7 to 9 s each on 4 vCPUs (Intel Xeon).", "VASP, vdW-DF3-opt2 relaxation, 2 runs (2 atoms, 3 steps): 28 s (5×5×5 k-mesh) and 33 s (7×7×7 k-mesh) on 16 vCPUs (AMD EPYC).", "VASP, vdW-DF3-opt2 single point with band energies (2 atoms, 6×6×6 k-mesh, bands at 50 k-points): 22 s on 16 vCPUs (AMD EPYC).", "Together these used 27 vCPU-minutes."]}}